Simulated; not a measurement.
{"formula": "Li2MnO2", "space_group": "P-3m1", "property": "lattice thermal conductivity", "of": {"temperature_K": 300}, "method": {"name": "the phonons' Boltzmann equation with three-phonon, four-phonon and isotope scattering but none by spins, and wave-like tunnelling between branches, on forces from r²SCAN+U", "program": "The DFT code, phono3py 4.13 and FourPhonon 1.3, with our own scripts for the force constants", "known_error": "In our test of r²SCAN near 300 K on 44 crystals that are bonded in three dimensions, it lay typically 13% above single crystals' measured values and 50% above polycrystals', and one in ten was off by a factor of 2. None of those was a metal or a magnet, or held hydrogen."}, "notes": ["The conductivity is a mean over directions, for the perfect lattice as it is at 0 K, whether or not that survives to this temperature.", "The force constants were fitted to the forces in 34 randomly displaced supercells, with Born charges found by perturbation theory with PBEsol+U, on the crystal as relaxed in that, with a U of 3.9 eV on Mn.", "The strongest bonds set the cubic forces' share, which says little of a loosely held atom.", "The carriers' medians are weighted by the heat that each mode carries, and that of the free path needn't be the product of the other two. These medians follow whichever modes still carry the heat, so more scattering can raise them.", "Branches are counted from the lowest at each wavevector.", "The phonons' mesh has 2,601 wavevectors, and a listed mode's share of the heat is that of all its equivalent wavevectors together. The modes nearest Γ also stand for the longer waves that the mesh misses, so their shares, and those of the lowest frequencies, depend on the mesh.", "Tunnelling between branches is in the conductivity, and is left out of the shares of the heat and of the medians.", "The heat capacity and the diffusivity too are the vibrations' alone.", "Wavevectors q are in the reciprocal axes of the conventional cell.", "The remaining notes are on the crystal's structure and ground state.", "A non-collinear magnetic order, of which none was calculated, may be lower.", "In our tests on oxides of divalent Mn or Ni, the gap in r²SCAN with a U was mostly too narrow, by up to 1.8 eV.", "r²SCAN+U can choose the wrong magnetic order, or give one to a crystal that really has none."], "caution": "The crystal's structure or ground state is in some doubt; see the notes after the results.", "values": {"conductivity_W_per_m_K": 7.3, "conductivity_by_axis_W_per_m_K": {"a": 8.0, "b": 8.0, "c": 5.8}, "isotopically_pure_conductivity_W_per_m_K": 7.3, "conductivity_in_100_nm_grains_W_per_m_K": 5.3, "conductivity_by_axis_within_one_100_nm_grain_W_per_m_K": {"a": 6.0, "b": 6.0, "c": 4.0}, "frequency_below_which_heat_is_carried_in_100_nm_grains_cm-1": {"50%": 119, "90%": 370}, "percent_of_heat_by_the_lowest_three_branches_in_100_nm_grains": 67, "lattice_thermal_diffusivity_mm2_per_s": 2.1, "isochoric_heat_capacity_MJ_per_m3_K": 3.41, "heat_carriers": {"median_free_path_nm": 21, "median_speed_km_per_s": 4.2, "median_lifetime_ps": 5.1, "percent_of_heat_capacity_that_carries_half_the_heat": 0.81}, "frequency_below_which_heat_is_carried_cm-1": {"50%": 95, "90%": 349}, "percent_of_heat_by_frequency_cm-1": {"0 to 50": 14, "50 to 100": 37, "100 to 150": 20, "150 to 200": 4, "200 to 250": 5, "250 to 300": 5, "300 to 350": 5, "350 to 400": 5, "over 400": 5}, "percent_of_heat_by_branch": {"1": 15, "2": 32, "3": 28, "4": 7, "5": 3, "6": 2, "7 to 15": 12}, "modes_that_carry_the_most_heat": [{"branch": 3, "at": "q = (1/17, 0, 0)", "equivalent_wavevectors": 6, "frequency_cm-1": 54, "speed_km_per_s": 7.5, "lifetime_ps": 20, "percent_of_heat": 6.3}, {"branch": 2, "at": "q = (1/17, 0, 1/9)", "equivalent_wavevectors": 6, "frequency_cm-1": 49, "speed_km_per_s": 4.7, "lifetime_ps": 44, "percent_of_heat": 4.7}, {"branch": 3, "at": "q = (0, 1/17, 1/9)", "equivalent_wavevectors": 6, "frequency_cm-1": 78, "speed_km_per_s": 7.3, "lifetime_ps": 14, "percent_of_heat": 3.5}, {"branch": 2, "at": "q = (1/17, 1/17, 0)", "equivalent_wavevectors": 6, "frequency_cm-1": 61, "speed_km_per_s": 4.8, "lifetime_ps": 32, "percent_of_heat": 3.0}, {"branch": 3, "at": "q = (0, 0, 1/9)", "equivalent_wavevectors": 2, "frequency_cm-1": 52, "speed_km_per_s": 7.3, "lifetime_ps": 26, "percent_of_heat": 2.7}, {"branch": 2, "at": "q = (1/17, 0, 0)", "equivalent_wavevectors": 6, "frequency_cm-1": 31, "speed_km_per_s": 4.5, "lifetime_ps": 24, "percent_of_heat": 2.6}, {"branch": 3, "at": "q = (1/17, 1/17, 1/9)", "equivalent_wavevectors": 12, "frequency_cm-1": 103, "speed_km_per_s": 6.5, "lifetime_ps": 5.8, "percent_of_heat": 1.9}, {"branch": 1, "at": "q = (1/17, 0, 0)", "equivalent_wavevectors": 6, "frequency_cm-1": 30, "speed_km_per_s": 4.4, "lifetime_ps": 16, "percent_of_heat": 1.7}], "heat_capacity_weighted_anharmonic_linewidth_percent_of_frequency": 3.7, "cubic_forces_at_classical_thermal_displacements_percent_of_harmonic": 18, "four_phonon_percent_of_heat_carrying_phonons_scattering": 10, "tunnelling_percent_of_conductivity": 6}, "structure": {"cell": {"a": 3.169, "c": 5.268}, "sites": [["Li", "2d", "1/3", "2/3", 0.3703], ["Mn", "1a", 0, 0, 0], ["O", "2d", "1/3", "2/3", 0.7519]], "relaxed_in": "r²SCAN+U (U = 1.7 eV on Mn)", "starting_structure": "a measured one from the Crystallography Open Database"}, "ground_state": {"method": "r²SCAN+U", "program": "dft", "energy_above_hull_meV_per_atom": 6, "magnetic_order": "antiferromagnetic"}, "notes_on_the_results": {"notes": ["The forces are those of the antiferromagnetic state that was calculated, at 0 K. Its spins then have less symmetry than the crystal, so the fit averages the force constants over their domains, and misses the harmonic forces by 3.5%. Heat that the spins carry is left out, and so is their scattering of phonons. That scattering would lower the lattice's part, above all where the spins are disordered. In our test at 300 K, MnF₂, MnO and MnTe, and NiO and Fe₂O₃ with a U, came out at 0.7 to 1.4 times their measured conductivities, but Cr₂O₃ at 3.4 times.", "The conductivity would be 11% higher without four-phonon scattering, and 1% lower in the relaxation-time approximation.", "Our own correction for the longest sound waves, which phono3py's mesh samples poorly, gives 11% of the conductivity.", "The grains' walls are taken to scatter every phonon. The conductivity in grains includes 0.42 W/(m K) of tunnelling, which was calculated again with the walls' scattering added to the modes' widths. The values by axis within one grain include tunnelling.", "Tunnelling isn't calculated again for the mean values without four-phonon scattering and with one isotope of each element, but is held at 0.42 W/(m K).", "By the fitted force constants, the lowest optical mode at Γ is 194 cm⁻¹, moving the atoms mostly perpendicular to c, with 45% of its kinetic energy on Mn, 40% on O and 15% on Li; and the lowest mode of the waves that double the cell, at A, is 103 cm⁻¹, moving the atoms mostly perpendicular to c, with 90% of its kinetic energy on Mn. A mode can be low because its atoms are heavy, so these shares needn't show which atom is held most loosely.", "A separate calculation of its harmonic spectrum, by frozen waves, found no imaginary mode at its own wavevectors.", "The remaining notes are on the crystal's structure and ground state.", "In its magnetic order, a distortion shifts atoms by up to 0.02 Å, which is averaged out in the structure that is given."]}, "run_times": {"this_property": ["Drawing of randomly displaced supercells: 1 s on 4 vCPUs (AMD EPYC).", "r²SCAN+U single point, 38 runs (spin-polarised): from 7 s (60 atoms, 2×2×2 k-mesh) to 31 s (100 atoms, 2×2×2 k-mesh) on 16 vCPUs, summing to 11 min.", "PBEsol+U single point (20 atoms, 50 k-points, spin-polarised): 10 s on 4 vCPUs (AMD EPYC).", "PBEsol+U single point (20 atoms, 216 k-points, spin-polarised): 14 s on 16 vCPUs (AMD EPYC).", "PBEsol+U relaxation (20 atoms, 50 k-points, spin-polarised, 5 steps): 8 s on 16 vCPUs (AMD EPYC).", "PBEsol+U single point with band energies, 3 runs (20 atoms, 216 k-points, spin-polarised): from 11 s (bands at 20 k-points) to 16 s (bands at 102 k-points) on 16 vCPUs (AMD EPYC), summing to 38 s.", "PBEsol+U DFPT permittivity and Born charges with their ground state (20 atoms, 50 k-points, further k-points of its own for the field's response, spin-polarised): 29 s on 16 vCPUs (AMD EPYC).", "phono3py and FourPhonon, phonon Boltzmann transport with three-phonon scattering and randomly sampled four-phonon processes, after a fit of force constants to given forces (5 atoms, 2,601 three-phonon q-points): 2.2 min on 16 vCPUs (AMD EPYC).", "Together these used 3.9 vCPU-hours."]}}